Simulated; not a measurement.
{"series": "Loss of NHMe from M(NHMe)3 as a radical, in the gas", "what_changes": "the central atom, M", "about": "These values are gathered from the members' own records, and the series may have further members that aren't given here. A pair of members is compared in the methods that have both. The methods disagree on it if two put it in opposite orders, each by more than any stated margin, and it's otherwise too close to tell if one is within that margin. Signs are counted likewise. A percentage is null where the mean size is within the margin. Agreement between methods doesn't show that they're right.", "quantities": [{"quantity": "the reaction's enthalpy at 298 K, in kJ/mol", "methods_and_checks": [{"for": ["Sc(NHMe)3", "Y(NHMe)3", "La(NHMe)3"], "about": "Single points, in Gaussian bases, on PBE0-D3(BJ) structures, with shared vibrational and spin–orbit terms. CCSD(T) is in a triple-zeta basis, with MP2's correction to quadruple zeta. A member may never have been made. The check that follows covers only the members that are marked as within it. On 30 measured transition metals' bond enthalpies (nearly all to F, Cl or methyl, and none of them to Zr or Hf), ωB97M-V is off by a mean of 18 kJ/mol (4.8%), and passes the marks that were set beforehand."}, {"for": ["B(NHMe)3", "Al(NHMe)3", "Ga(NHMe)3", "In(NHMe)3", "P(NHMe)3", "As(NHMe)3", "Sb(NHMe)3", "Bi(NHMe)3"], "about": "Single points, in Gaussian bases, on PBE0-D3(BJ) structures, with shared vibrational and spin–orbit terms. CCSD(T) is in a triple-zeta basis, with MP2's correction to quadruple zeta. A member may never have been made. The check that follows covers only the members that are marked as within it. On 36 measured main-group bond enthalpies (nearly all to H, halogens or alkyls, and none of them to Ga or In), ωB97M-V is off by a mean of 10 kJ/mol (3.1%), and passes the marks that were set beforehand."}], "members": [{"member": "Sc(NHMe)3", "ωB97M-V": 389.9, "PBE0-D3(BJ)": 373.0, "r²SCAN-D4": 368.9, "ωB97M(2)": 384.8, "CCSD(T)": 396.7}, {"member": "Y(NHMe)3", "ωB97M-V": 373.1, "PBE0-D3(BJ)": 352.4, "r²SCAN-D4": 345.1, "ωB97M(2)": 362.5, "CCSD(T)": 369.5}, {"member": "La(NHMe)3", "ωB97M-V": 364.3, "PBE0-D3(BJ)": 343.2, "r²SCAN-D4": 339.2, "ωB97M(2)": 352.2, "CCSD(T)": 353.8}, {"member": "B(NHMe)3", "ωB97M-V": 499.7, "PBE0-D3(BJ)": 474.1, "r²SCAN-D4": 455.6, "ωB97M(2)": 496.8, "CCSD(T)": 491.0}, {"member": "Al(NHMe)3", "ωB97M-V": 421.0, "PBE0-D3(BJ)": 388.5, "r²SCAN-D4": 380.2, "ωB97M(2)": 412.4, "CCSD(T)": 411.7}, {"member": "Ga(NHMe)3", "ωB97M-V": 338.6, "PBE0-D3(BJ)": 324.1, "r²SCAN-D4": 308.9, "ωB97M(2)": 345.7, "CCSD(T)": 347.2}, {"member": "In(NHMe)3", "ωB97M-V": 262.4, "PBE0-D3(BJ)": 241.7, "r²SCAN-D4": 221.8, "ωB97M(2)": 267.1, "CCSD(T)": 263.5}, {"member": "P(NHMe)3", "ωB97M-V": 323.6, "PBE0-D3(BJ)": 307.0, "r²SCAN-D4": 291.8, "ωB97M(2)": 328.0, "CCSD(T)": 322.1}, {"member": "As(NHMe)3", "ωB97M-V": 269.3, "PBE0-D3(BJ)": 259.0, "r²SCAN-D4": 246.7, "ωB97M(2)": 279.2, "CCSD(T)": 273.9}, {"member": "Sb(NHMe)3", "ωB97M-V": 256.0, "PBE0-D3(BJ)": 246.2, "r²SCAN-D4": 236.0, "ωB97M(2)": 264.9, "CCSD(T)": 260.7}, {"member": "Bi(NHMe)3", "ωB97M-V": 211.8, "PBE0-D3(BJ)": 205.9, "r²SCAN-D4": 197.5, "ωB97M(2)": 221.5, "CCSD(T)": 219.7}], "agreement": {"margin": 4.0, "all methods": {"on_each_member's_sign": {"agree": 11, "disagree": 0}, "on_each_pair's_order": {"agree": 54, "disagree": 1}}, "PBE0-D3(BJ) against ωB97M-V": {"on_each_member's_sign": {"agree": 11, "disagree": 0}, "on_each_pair's_order": {"agree": 54, "disagree": 1}, "mean_difference": -17.7, "mean_absolute_difference_as_percent_of_the_mean_size": 5.2, "mean_absolute_difference_in_changes_between_members_as_percent_of_their_mean_size": 9.0}, "r²SCAN-D4 against ωB97M-V": {"on_each_member's_sign": {"agree": 11, "disagree": 0}, "on_each_pair's_order": {"agree": 54, "disagree": 1}, "mean_difference": -28.9, "mean_absolute_difference_as_percent_of_the_mean_size": 8.6, "mean_absolute_difference_in_changes_between_members_as_percent_of_their_mean_size": 11.5}, "ωB97M(2) against ωB97M-V": {"on_each_member's_sign": {"agree": 11, "disagree": 0}, "on_each_pair's_order": {"agree": 54, "disagree": 0, "too_close_to_tell": 1}, "mean_difference": 0.491, "mean_absolute_difference_as_percent_of_the_mean_size": 2.3, "mean_absolute_difference_in_changes_between_members_as_percent_of_their_mean_size": 10.1}, "CCSD(T) against ωB97M-V": {"on_each_member's_sign": {"agree": 11, "disagree": 0}, "on_each_pair's_order": {"agree": 54, "disagree": 0, "too_close_to_tell": 1}, "mean_difference": 0.00909, "mean_absolute_difference_as_percent_of_the_mean_size": 1.8, "mean_absolute_difference_in_changes_between_members_as_percent_of_their_mean_size": 8.6}}}, {"quantity": "the length of the bond that breaks, in Å", "methods_and_checks": ["Relaxed in PBE0-D3(BJ), in the DFT code. On 33 measured gas-phase bond lengths, PBE0-D3(BJ) is off by a mean of 0.009 Å (0.5%), and passes the marks that were set beforehand."], "members": [{"member": "Sc(NHMe)3", "PBE0-D3(BJ)": 1.997}, {"member": "Y(NHMe)3", "PBE0-D3(BJ)": 2.151}, {"member": "La(NHMe)3", "PBE0-D3(BJ)": 2.27}, {"member": "B(NHMe)3", "PBE0-D3(BJ)": 1.428}, {"member": "Al(NHMe)3", "PBE0-D3(BJ)": 1.773}, {"member": "Ga(NHMe)3", "PBE0-D3(BJ)": 1.81}, {"member": "In(NHMe)3", "PBE0-D3(BJ)": 2.019}, {"member": "P(NHMe)3", "PBE0-D3(BJ)": 1.725}, {"member": "As(NHMe)3", "PBE0-D3(BJ)": 1.857}, {"member": "Sb(NHMe)3", "PBE0-D3(BJ)": 2.032}, {"member": "Bi(NHMe)3", "PBE0-D3(BJ)": 2.134}]}]}